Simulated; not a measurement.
{"formula": "Li4SrYb2P4", "space_group": "Immm", "property": "Bader charges", "method": {"name": "r²SCAN, with Bader's analysis of the density", "program": "our DFT code", "known_error": "In our tests on over 100 crystals, our DFT code's and VASP's mean charges of an element differed by 0.01 e in the median, and by about 0.3 e at most, in perchlorates, where our DFT code's match a calculation with all the electrons."}, "notes": ["Sites are numbered by element in the order of the structure's list, and are given only where an element's atoms differ by 0.05 e or more.", "A Bader charge is not an oxidation state: in a salt it's usually smaller, and in an alloy it also counts how the atoms share the space.", "Our own script averages the atoms' charges, and gives any maximum of the density on a bond between two like atoms of a non-metal or metalloid to those atoms.", "Electrons between the atoms, as in an electride, count as an atom's unless the density has a maximum there.", "The values leave out spin–orbit coupling.", "The remaining notes are on the crystal's structure and ground state.", "r²SCAN binds trivalent Yb too weakly, by about 0.6 eV for each Yb atom beyond its usual error, and divalent YbCl₂ by 0.4, in our tests against measurement.", "r²SCAN puts ytterbium's filled 4f states too high, which often closes a gap, and then makes its magnetic order unreliable."], "caution": "The crystal's structure or ground state is in some doubt; see the notes after the results.", "values": {"mean_charges_e": {"Li": 0.85, "Sr": 1.36, "Yb": 1.43, "P": -1.91}, "charges_of_unlike_sites_e": {"P1": -1.56, "P2": -2.25}, "mean_basin_volumes_Å3": {"Li": 3.5, "Sr": 19.1, "Yb": 16.9, "P": 33.6}}, "structure": {"cell": {"a": 4.121, "b": 6.988, "c": 13.971}, "sites": [["Li", "8l", 0, 0.3068, 0.3216], ["Sr", "2a", 0, 0, 0], ["Yb", "4j", 0.5, 0, 0.3756], ["P", "4h", 0, 0.17, 0.5], ["P", "4i", 0, 0, 0.2223]], "relaxed_in": "r²SCAN", "starting_structure": "a calculated one from the Open Quantum Materials Database"}, "ground_state": {"method": "r²SCAN", "program": "our DFT code", "energy_above_hull_meV_per_atom": 38, "magnetic_order": "ferromagnetic", "kind_of_order_is_decided_in_this_method": false}, "notes_on_the_results": {"notes": ["The remaining notes are on the crystal's structure and ground state.", "The magnetic order is undecided, since the lowest states are too close to rank with confidence. DFT often gives a metal weak moments that the real one lacks, so this one's may not be real.", "Spin–orbit coupling takes the ground state's density of states at the Fermi level from 0.52 to 1.94 per eV per atom. So large a change may come from a sharp peak, and is then unreliable.", "Spin–orbit coupling takes the ground state's largest spin moment from 0.19 to 0.10 μB.", "Its moment on Yb probably comes from its 4f states lying too high, since divalent Yb has none."]}, "run_times": {"this_property": ["Our DFT code, r²SCAN single point with Bader charges (11 atoms, 480 k-points, spin-polarised): 45 s on 16 vCPUs (Intel Xeon)."]}}